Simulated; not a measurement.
{"formula": "AlNS2Cl6", "space_group": "P2_1/m", "property": "effective masses", "method": {"name": "r²SCAN+rVV10 without spin–orbit coupling or phonons, as the bare bands' conductivity masses, averaged over each edge's carriers at 300 K", "program": "The DFT code and BoltzTraP2 26.3.1"}, "notes": ["A carrier's mass is the harmonic mean over directions.", "The distance to the next band is the least at one k-point, among the states within 0.1 eV of the edge.", "A density-of-states mass gives the effective density of states at 300 K, and can lie under the conductivity mass where a band isn't parabolic.", "Values are capped at 50 mₑ. A heavier mass is only rough, and the interpolation's noise can make it far too light.", "Coordinates of k are in the reciprocal axes of the conventional cell.", "The remaining notes are on the crystal's structure and ground state.", "In a crystal of molecules, the gap in r²SCAN+rVV10 was typically 35 to 45% narrower than by G₀W₀ in our tests."], "caution": "Some of these results are doubtful; see the notes after them.", "structure": {"cell": {"a": 6.012, "b": 13.46, "c": 12.434, "beta": 97.53}, "sites": [["Al", "2e", 0.0121, 0.25, 0.0343], ["Al", "2e", 0.1691, 0.25, 0.518], ["N", "4f", 0.2568, 0.5564, 0.7572], ["S", "4f", 0.2451, 0.0206, 0.8472], ["S", "4f", 0.3638, 0.6002, 0.662], ["Cl", "2e", 0.047, 0.25, 0.3467], ["Cl", "2e", 0.5285, 0.25, 0.5361], ["Cl", "2e", 0.6901, 0.25, 0.0876], ["Cl", "2e", 0.9696, 0.25, 0.8592], ["Cl", "4f", 0.0543, 0.1177, 0.5886], ["Cl", "4f", 0.1849, 0.1154, 0.0902], ["Cl", "4f", 0.3684, 0.0179, 0.3659], ["Cl", "4f", 0.4974, 0.6172, 0.1487]], "relaxed_in": "r²SCAN+rVV10", "starting_structure": "a measured one from the Crystallography Open Database"}, "values": {"electron_mass_mₑ": 6.1, "electron_masses_by_direction_mₑ": {"along b": 2.1, "at 7° from a": "over 50", "at 7° from the normal to the ab plane": "over 50"}, "electron_density_of_states_mass_mₑ": 8.2, "effective_density_of_conduction_states_at_300_K_per_cm3": 5.9e+20, "conduction_bottom_at": "Γ", "distance_to_the_next_conduction_band_eV": 0.0, "hole_mass_mₑ": 7.2, "hole_masses_by_direction_mₑ": {"along b": 4.7, "at 10° from a": 6.1, "at 10° from the normal to the ab plane": 23}, "hole_density_of_states_mass_mₑ": 6.1, "effective_density_of_valence_states_at_300_K_per_cm3": 3.7e+20, "valence_top_at": "zone-boundary point k = (0.5, 0, 0)", "distance_to_the_next_valence_band_eV": 0.0}, "ground_state": {"method": "r²SCAN+rVV10", "program": "dft", "energy_above_hull_meV_per_atom": 58, "magnetic_order": "none"}, "notes_on_the_results": {"notes": ["Electrons, whose edge lies at Γ: 2.13 mₑ along b, 67 at 7° from a and 160 at 7° from the normal to the ab plane, with a harmonic mean of 6.13. Their density-of-states mass, with all bands and valleys, is 8.19 mₑ. At the edge's own wavevector, the next band lies 0.05 eV higher. Among the states within 0.1 eV of the edge, that vertical distance falls to zero.", "HSE06 puts the conduction bottom at zone-boundary point k = (0, 0, 0.5), so the electrons' masses may differ from these.", "HSE06 puts the valence top at zone-boundary point k = (0, 0, 0.5), so the holes' masses may differ from these.", "The remaining notes are on the crystal's structure and ground state.", "Its volume ends 6% smaller than in the measured structure from which it began. The calculation leaves out thermal and zero-point expansion."], "on_the_method": {"known_error": "We have no test on crystals of molecules or on bands as narrow as its electrons' and holes', whose masses depend strongly on the functional, and whose real carriers often hop as small polarons."}}, "run_times": {"this_property": ["r²SCAN+rVV10 single point with band energies, 6 runs (40 atoms, 12 k-points): from 8 s (bands at 1 k-point) to 3.0 min (bands at 320 k-points) on 16 vCPUs, summing to 9.5 min.", "BoltzTraP2, band interpolation and Boltzmann transport (40 atoms, 18 bands, 429 irreducible k-points): 5 s on 4 vCPUs (AMD EPYC).", "Together these used 2.5 vCPU-hours."]}}